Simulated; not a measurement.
{"film": "amorphous TiSi₂O₆", "gas": "HCl", "method": "Plane-wave PAW DFT in VASP 6.6.1, at Γ, in fixed periodic cells with one neutral molecule or atom of the gas. The learned potential PET-MAD-S 1.6, with D3, proposed the sites and paths, and chose the optimiser's steps. Any structure here was then relaxed on r²SCAN+rVV10's own forces, with a cutoff of 400 eV and VASP's standard PAW datasets for most non-metals. Those settings also gave the vibrations, and leave multiple bonds such as N₂'s about 1% too long. Energies are single points at those structures, with more accurate datasets and a cutoff of 600 eV, in r²SCAN+rVV10, rev-vdW-DF2, PBE0-D3(BJ) and r²SCAN. The last lacks long-range dispersion, and any of them may prefer another site or path than the first's. Spin is assumed to be absent. Energies have no zero-point or thermal term, unless they say so.", "cells": "The film is modelled by 5 periodic cells, with no surface, which were chosen from 8 for a low energy and a wide gap. They were quenched from the melt, with springs to keep hot anions from pairing: 3 by the learned potential NEP89, under 1 GPa, at a median of about 10 K/ps and 2 by the learned potential PET-MAD-S 1.6 at a median of about 300 K/ps. The learned potential PET-MAD-S 1.6 then annealed each briefly and kept whichever of 210 or more local disturbances lowered it, and r²SCAN+rVV10 relaxed it to zero stress. This case tried 5 of them, with their atoms relaxed again in VASP.", "check_against_measurements": "This case has no verdict of its own. r²SCAN+rVV10's medians, with zero-point energy, were compared with measurements by marks that were set beforehand. For He, Ne, H₂, O₂, Ar and N₂ in plain, melt-quenched amorphous SiO₂ they're 0.07 eV from silica glass's heats of solution on average, and five bind too strongly. That passes the mark of 0.1 eV, but is 64% of their mean size, so it shows little more than that they're small. SiO₂ of ordinary density that was built by bond switching does the same.", "known_errors": "These are in r²SCAN+rVV10, with percentages of the values' mean size. A case's cells scatter by 0.12 eV (33%) on average, as a standard deviation, so a median of five is itself rough. In cells of 22 films, nearly all of light elements, eight k-points, relaxing at the final settings, or single points in a second code (our DFT code) each moved the value by at most 0.006 eV (under 2%) on average, as did eight copies of the cell with one molecule, in the learned potential. A harder search from another seed found a site more than 0.05 eV lower in 1 of 30 cells, by 0.38 eV (57% of that one).", "film_alone": {"atoms_in_a_cell": {"O": 72, "Si": 24, "Ti": 12}, "density_g_per_cm3": 2.49, "median_gap_at_Γ_eV": {"r²SCAN+rVV10": 3.71, "rev-vdW-DF2": 3.31, "PBE0-D3(BJ)": 5.78, "r²SCAN": 3.71}}, "definitions": "A cell's energy of solution is that of moving one molecule or atom from the vacuum to the lowest site found in that cell, and is negative where it binds. The gas has to stay whole, with no new covalent bond, though it may bind to a metal's ion, and H₂O, NH₃, HF and H₂ to any cation. The potential relaxed it from dozens of starts in each cell, and r²SCAN+rVV10 from the lowest few of those. A real film also has rare sites that cells so small lack, which could hold the first of a gas more tightly. The gas's vibrations are harmonic, with the film held. One whose force constant is negative or under 0.05 eV/Å² is listed as soft, and is raised to that wherever it's used. The film's strain energy is that of its atoms as they stand, with the gas taken away, minus the relaxed film's. Two of the film's atoms count as bonded up to 0.33 Å beyond their covalent radii's sum, but not a metal to a metal, Si or Ge, nor two cations that only share an edge. A bond is listed as broken or made only if their distance also changes by more than 0.5 Å.", "cells_with_a_value": 5, "doubts": ["Some of these results are doubtful; see the notes after them."], "free_gas_in_r²SCAN+rVV10": {"bonds_Å": [1.277], "wavenumbers_per_cm": [2950]}, "median_energy_of_solution_eV": {"r²SCAN+rVV10": -0.46, "rev-vdW-DF2": -0.42, "PBE0-D3(BJ)": -0.41, "r²SCAN": -0.2}, "methods_with_dispersion_agree": {"on_the_sign": true, "spread_eV": 0.05, "as_a_percent_of_r²SCAN+rVV10's": 11}, "r²SCAN+rVV10's_median_with_the_gas's_zero-point_energy_eV": -0.41, "by_cell": {"cell 1": {"energy_above_the_free_gas_eV": {"r²SCAN+rVV10": -0.44, "rev-vdW-DF2": -0.37, "PBE0-D3(BJ)": -0.41, "r²SCAN": -0.16}, "r²SCAN+rVV10": {"zero-point_energy_above_the_free_gas's_eV": 0.05, "gas's_wavenumbers_per_cm": [50, 80, 120, 280, 400, 2790], "gas's_bonds_Å": [1.291], "nearest_contacts_Å": "H···O 2.18, H···O 2.88, H···O 2.96, H···Si 3.10, H···O 3.17, H···Si 3.18", "gas's_Bader_charge": 0.01, "from_its_centre_to_the_untouched_film's_nearest_atom_Å": 3.12, "film's_largest_move_Å": "O 0.56", "film's_strain_energy_eV": 0.05, "film's_bonds_changed": {"made": {"Ti–O": 1}}, "gas's_atoms_from_its_centre_Å": "Cl 0.03 -0.02 0.00; H -1.06 0.67 -0.08", "film's_atoms_within_4_Å_of_that_centre": "O -1.72 -2.53 -0.93; O 1.29 2.46 -1.59; O 2.51 -2.03 0.67; O 0.12 1.93 2.67; O -2.75 2.00 0.26; O -1.76 0.06 2.95; O -1.65 -2.53 1.73; Si -1.28 -3.34 0.39; O 2.61 1.80 1.71; O 2.07 0.36 -3.01; O -3.56 -0.43 0.84; O 0.31 -3.65 0.32; O 0.84 3.54 0.75; Si 1.35 2.78 2.06; Si 0.50 3.63 -0.83; O -1.08 3.45 -1.10; Ti -2.77 -1.22 2.27; Si -0.57 0.87 3.66; Si 2.44 1.86 -2.53"}}, "cell 2": {"energy_above_the_free_gas_eV": {"r²SCAN+rVV10": -0.53, "rev-vdW-DF2": -0.48, "PBE0-D3(BJ)": -0.37, "r²SCAN": -0.25}, "r²SCAN+rVV10": {"zero-point_energy_above_the_free_gas's_eV": 0.06, "gas's_wavenumbers_per_cm": [80, 110, 150, 650, 670, 2240], "gas's_bonds_Å": [1.33], "nearest_contacts_Å": "H···O 1.65, H···Si 2.80, Cl···Ti 2.90, H···Ti 2.93, H···O 2.93, H···O 3.08", "gas's_Bader_charge": -0.01, "from_its_centre_to_the_untouched_film's_nearest_atom_Å": 2.75, "film's_largest_move_Å": "O 0.65", "film's_strain_energy_eV": 0.28, "film's_bonds_changed": {"made": {"Ti–O": 1}}, "gas's_atoms_from_its_centre_Å": "Cl -0.01 0.01 -0.03; H 0.31 -0.29 1.22", "film's_atoms_within_4_Å_of_that_centre": "Ti -2.86 -0.12 0.49; O 0.70 -0.70 2.77; O -2.29 -1.62 1.38; O -2.56 1.67 0.69; O -2.94 -0.55 -1.22; O -0.26 1.65 -2.88; O 1.39 -0.52 -3.16; O -0.94 3.37 -0.67; O 1.31 -3.20 1.29; O 0.13 3.25 1.80; Si 0.32 0.45 -3.85; O 2.31 3.18 -0.13; Si -2.41 3.14 0.06; Si 1.18 0.51 3.77"}}, "cell 3": {"energy_above_the_free_gas_eV": {"r²SCAN+rVV10": -0.29, "rev-vdW-DF2": -0.19, "PBE0-D3(BJ)": -0.22, "r²SCAN": 0.02}, "r²SCAN+rVV10": {"zero-point_energy_above_the_free_gas's_eV": 0.07, "gas's_wavenumbers_per_cm": [90, 160, 210, 620, 730, 2270], "gas's_bonds_Å": [1.329], "nearest_contacts_Å": "H···O 1.63, H···O 2.33, H···Si 2.50, H···Si 2.55, Cl···Ti 2.72, Cl···O 2.77", "gas's_Bader_charge": -0.01, "from_its_centre_to_the_untouched_film's_nearest_atom_Å": 2.46, "film's_largest_move_Å": "O 0.34", "film's_strain_energy_eV": 0.42, "film's_bonds_changed": "none", "gas's_atoms_from_its_centre_Å": "Cl -0.01 -0.02 -0.03; H 0.33 0.71 1.03", "film's_atoms_within_4_Å_of_that_centre": "Ti -2.56 0.38 -0.91; O 0.93 -0.86 -2.49; O 0.93 1.75 2.13; O -1.30 0.60 2.69; O -2.97 -0.15 0.78; O -2.05 -0.86 -2.13; O -0.16 1.50 -2.87; O 1.78 -2.69 -0.70; Si -2.45 -0.47 2.27; Si 2.21 -1.70 -1.93; O 0.81 3.30 0.09; O -0.94 -3.24 0.41; O -2.43 2.10 -1.32; Si 1.85 2.75 1.20; Si 1.02 0.52 -3.35; O 2.99 1.82 0.57; Si -0.33 1.82 3.16; O 3.36 -0.71 -1.37; O -2.10 -2.08 2.44; Ti 0.31 -3.81 -0.75"}}, "cell 4": {"energy_above_the_free_gas_eV": {"r²SCAN+rVV10": -0.46, "rev-vdW-DF2": -0.42, "PBE0-D3(BJ)": -0.47, "r²SCAN": -0.2}, "r²SCAN+rVV10": {"zero-point_energy_above_the_free_gas's_eV": 0.05, "gas's_wavenumbers_per_cm": [40, 80, 110, 340, 410, 2800], "gas's_bonds_Å": [1.289], "nearest_contacts_Å": "H···O 2.02, H···O 2.72, H···O 2.93, Cl···O 2.98, H···Si 2.99, H···Si 3.18", "gas's_Bader_charge": 0.0, "from_its_centre_to_the_untouched_film's_nearest_atom_Å": 2.96, "film's_largest_move_Å": "O 0.07", "film's_strain_energy_eV": 0.02, "film's_bonds_changed": "none", "gas's_atoms_from_its_centre_Å": "Cl -0.02 -0.02 0.02; H 0.72 0.55 -0.87", "film's_atoms_within_4_Å_of_that_centre": "O -1.49 -2.04 1.64; O 1.66 0.72 -2.64; O 0.77 3.16 -0.10; O 1.93 -2.73 -0.79; O -0.86 0.61 -3.34; O -0.48 2.52 2.40; O -2.69 -2.24 -0.75; Si -1.99 -3.05 0.46; Si -0.14 3.56 1.20; O -0.69 -3.83 -0.16; Si 0.64 0.33 -3.85; O -1.20 -2.35 -2.94; Si -0.81 -2.36 3.08"}}, "cell 5": {"energy_above_the_free_gas_eV": {"r²SCAN+rVV10": -0.58, "rev-vdW-DF2": -0.49, "PBE0-D3(BJ)": -0.52, "r²SCAN": -0.29}, "r²SCAN+rVV10": {"zero-point_energy_above_the_free_gas's_eV": 0.05, "gas's_wavenumbers_per_cm": [40, 90, 150, 550, 650, 2290], "gas's_bonds_Å": [1.326], "nearest_contacts_Å": "H···O 1.66, H···O 2.89, H···Si 2.97, H···Ti 3.04, Cl···O 3.19, Cl···O 3.23", "gas's_Bader_charge": -0.03, "from_its_centre_to_the_untouched_film's_nearest_atom_Å": 2.96, "film's_largest_move_Å": "O 0.23", "film's_strain_energy_eV": 0.09, "film's_bonds_changed": "none", "gas's_atoms_from_its_centre_Å": "Cl 0.01 0.03 0.01; H -0.25 -1.21 -0.37", "film's_atoms_within_4_Å_of_that_centre": "O -0.78 -2.63 -1.04; O -1.42 2.79 -0.73; O 0.25 1.49 2.89; O 2.13 -1.51 -1.98; O -3.06 0.35 -1.28; O 1.34 3.04 0.55; O 3.22 -1.15 0.39; Ti 1.68 2.27 2.11; O 0.85 3.00 -1.98; O 3.03 1.10 1.82; Si 3.43 -0.96 -1.20; Si -0.75 3.04 -2.16; O 0.38 -1.01 3.76; O -1.92 -1.15 -3.22; O -1.33 1.87 -3.20; O 3.61 0.59 -1.56"}}}, "notes_on_the_results": {"doubts": ["The gas broke up or bonded to the film in 225 of the learned potential's 1100 relaxations to a site, and in r²SCAN+rVV10's runs at 1 of 18 sites. Those runs are left out. Many starts force it into tight places, so that share isn't a likelihood. Such a reaction could hold it more tightly, or carry it through in another form.", "At cell 1's lowest site, the film has settled 0.05 eV below its first form, even with the gas taken out, so that energy counts from the settled film."]}, "run_times": ["r²SCAN+rVV10 relaxation and vibrations of the free gas, in VASP (2 atoms): 303 s on 16 vCPUs (Intel Xeon).", "single points in r²SCAN+rVV10, then rev-vdW-DF2, then r²SCAN, then PBE0-D3(BJ), in VASP, 18 runs (2 to 110 atoms): 176 to 4,250 s each on 16 vCPUs (AMD EPYC, Intel Xeon).", "r²SCAN+rVV10 relaxation of the film alone, in VASP, 13 runs (108 atoms): 319 to 2,220 s each on 16 vCPUs (AMD EPYC, Intel Xeon).", "the search for sites and paths with the learned potential PET-MAD-S 1.6, 5 runs (110 atoms): 2,562 to 4,416 s each on 16 vCPUs (AMD EPYC, Intel Xeon).", "r²SCAN+rVV10 relaxation of the gas at a site, in VASP, 18 runs (110 atoms): 259 to 791 s each on 16 vCPUs (AMD EPYC, Intel Xeon).", "r²SCAN+rVV10 search for the saddle at a top, in VASP, 24 runs (110 atoms): 528 to 4,591 s each on 16 vCPUs (AMD EPYC, Intel Xeon).", "r²SCAN+rVV10 relaxations from both sides of the highest top, in VASP, 5 runs (110 atoms): 2,696 to 6,875 s each on 16 vCPUs (AMD EPYC, Intel Xeon).", "single points in r²SCAN+rVV10, in VASP, 10 runs (108 atoms): 331 to 672 s each on 16 vCPUs (AMD EPYC, Intel Xeon).", "r²SCAN+rVV10 vibrations of the gas in the held film, in VASP, 10 runs (110 atoms): 893 to 1,607 s each on 16 vCPUs (AMD EPYC, Intel Xeon)."]}